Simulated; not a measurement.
{"formula": "MgHfZrCu", "space_group": "P4mm", "property": "orbital make-up of the electronic states", "method": {"name": "r²SCAN, with Löwdin's projections of the states", "program": "our DFT code", "known_error": "In our tests on 61 crystals, our DFT code and VASP agreed within 0.05 eV on a centre and 1 point on a share nine times in ten, but another choice of orbitals often changes a share by 10 to 60% of itself, and typically moves a centre by 0.1 eV, or by 0.3 for an early metal's d and 0.7 for a metal's p."}, "notes": ["Our DFT code projects the states on free atoms' orbitals, made orthogonal by Löwdin's method, and our own script averages over energy, so counts and shares are approximate.", "A shell's centre is the mean energy of the middle 80% of its filled states, over all its element's atoms, and its marks are the means around their 10% and 90% points. Its count includes its share of the bonds, so a formally empty shell has one too.", "Energies are from the Fermi level, and states are counted down to −12 eV, or −17 for Hf 5d and Zr 4d. A shell may have gaps between its marks, so its centre is a mean and needn't be a level. Weight in a distant band can pull a mark far out, and the centre too.", "Densities of states are of both spins, and are converged to about 5%, except beside narrow peaks and in dips. Those at the Fermi level are averaged over about 0.1 eV, so beside a steep edge they take in its tail.", "These states are calculated without spin–orbit coupling, which would split Hf 5d."], "caution": "Some of these results are doubtful; see the notes after them.", "values": {"filled_shells": {"Hf 5d": {"electrons_per_atom": 3.1, "centre_eV": -1.97, "lower_mark_eV": -4.1, "upper_mark_eV": -0.6}, "Zr 4d": {"electrons_per_atom": 3.2, "centre_eV": -1.42, "lower_mark_eV": -2.9, "upper_mark_eV": -0.5}, "Cu 3d": {"electrons_per_atom": 9.7, "centre_eV": -3.42, "lower_mark_eV": -4.0, "upper_mark_eV": -2.6}}, "states_at_the_fermi_level_per_eV_per_atom": 0.37, "mean_states_per_eV_per_atom_in_ranges_from_the_fermi_level": {"−1.5 to 0 eV": 0.76, "−0.3 to 0 eV": 0.38, "0 to 0.3 eV": 0.35, "0 to 1.5 eV": 0.73}, "shares_at_the_fermi_level_percent": {"Zr 4d": 25, "Hf 5d": 23, "Cu 3d": 3, "the rest": 48}, "states_at_the_fermi_level_per_eV_per_atom_of_its_element": {"Hf 5d": 0.34, "Zr 4d": 0.37, "Cu 3d": 0.05}}, "structure": {"cell": {"a": 3.153, "c": 7.918}, "sites": [["Mg", "1a", 0, 0, 0], ["Hf", "1a", 0, 0, 0.415], ["Zr", "1b", 0.5, 0.5, 0.6857], ["Cu", "1b", 0.5, 0.5, 0.2056]], "relaxed_in": "r²SCAN", "starting_structure": "a calculated one from the Alexandria database"}, "ground_state": {"method": "r²SCAN", "program": "our DFT code", "energy_above_hull_meV_per_atom": 14, "magnetic_order": "none"}, "notes_on_the_results": {"notes": ["Within 1.5 eV of the Fermi level the density of states, per eV and atom and averaged over about 0.1 eV, is highest (1.42) at −0.75 eV. It stays above half of that from −1.28 to −0.53 eV. Within 1.5 eV of the Fermi level it is lowest (0.35) at +0.10 eV.", "The rest of the states lies in shells that aren't named, such as most elements' outer s, or in no orbital, as between the atoms. At the Fermi level it is so large that the named shells are a poor description. Most metals' empty p shells aren't projected on, so their neighbours' counts and shares take in part of that weight."]}, "run_times": {"this_property": ["Our DFT code, r²SCAN single point with density of states (4 atoms, 605 k-points, 3,969-point k-mesh for the density of states): 37 s on 4 vCPUs (AMD EPYC)."]}}